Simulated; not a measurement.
{"formula": "PtSi64", "space_group": "P-43m", "property": "band gap under pressure", "method": {"name": "r²SCAN, from cells of slightly less and more volume with the shape and atoms relaxed, at 0 K", "program": "dft", "known_error": "In our tests of r²SCAN on nine mostly stiff crystals without moments, the gap's dE/d ln V was on average 1.0 eV from the measured one and its dE/dP 7 meV per GPa, though a soft crystal's error per GPa can be many times that."}, "notes": ["The slopes leave out spin–orbit coupling, which can change them.", "The remaining notes are on the crystal's structure and ground state.", "In an intermetallic compound, boride, carbide or silicide of a transition metal, the gap in r²SCAN can be too wide as well as too narrow."], "caution": "Some of these results are doubtful; see the notes after them.", "structure": {"cell": {"a": 10.911}, "sites": [["Pt", "1a", 0, 0, 0], ["Si", "4e", 0.1305, 0.1305, 0.1305], ["Si", "4e", 0.2537, 0.2537, 0.2537], ["Si", "4e", 0.625, 0.625, 0.625], ["Si", "4e", 0.7499, 0.7499, 0.7499], ["Si", "6f", 0.2517, 0, 0], ["Si", "6g", 0.2501, 0.5, 0.5], ["Si", "12h", 0.2498, 0.5, 0], ["Si", "12i", 0.1254, 0.1254, 0.625], ["Si", "12i", 0.3758, 0.3758, 0.1245]], "relaxed_in": "r²SCAN", "starting_structure": "a calculated one from the Open Quantum Materials Database"}, "values": {"gap_slope_with_pressure_meV_per_GPa": -9.3, "gap_slope_with_log_volume_eV": 0.91, "least_direct_gap_slope_with_log_volume_eV": null, "hydrostatic_bulk_modulus_GPa": 97.3}, "ground_state": {"method": "r²SCAN", "program": "dft", "energy_above_hull_meV_per_atom": 43, "band_gap_eV": 0.32, "band_gap_with_spin_orbit_eV": 0.3, "magnetic_order": "none"}, "notes_on_the_results": {"notes": ["With 1% less and more volume (steps of 0.01 in ln V), and the shape and atoms relaxed, the pressure changes by +0.99 and −0.95 GPa, which is a bulk modulus of 97.3 GPa.", "The r²SCAN gap changes by −9 meV when squeezed and by +9 meV when stretched, so dE/d ln V is 0.91 eV and dE/dP is −9.3 meV per GPa.", "The least direct gap is given no slope, since the cell folds the bands of a smaller one.", "Its elastic constants didn't settle whether the structure is mechanically stable, and these results are for it with its symmetry kept.", "A slope of under 1 eV in the volume is within the method's error, so even its sign is unsure.", "The remaining notes are on the crystal's structure and ground state.", "The ground state's band edges weren't searched for again with spin–orbit coupling, so its gap with that may be too wide."]}, "run_times": {"this_property": ["r²SCAN relaxation in a fixed cell, 3 runs (65 atoms, 32 k-points): from 26 s (2 steps) to 2.1 min (3 steps) on 16 vCPUs, summing to 3.3 min.", "r²SCAN single point with band energies, 3 runs (65 atoms, 3×3×3 k-mesh, bands at 20 k-points): 30 to 49 s each on 16 vCPUs (AMD EPYC), summing to 2.0 min.", "Together these used 85 vCPU-minutes."]}}